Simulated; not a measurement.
{"formula": "CuSn2S4", "space_group": "Fd-3m", "property": "Bader charges", "method": {"name": "r²SCAN, with Bader's analysis of the density", "program": "our DFT code", "known_error": "In our tests on over 100 crystals, our DFT code's and VASP's mean charges of an element differed by 0.01 e in the median, and by about 0.3 e at most, in perchlorates, where our DFT code's match a calculation with all the electrons."}, "notes": ["A Bader charge is not an oxidation state: in a salt it's usually smaller, and in an alloy it also counts how the atoms share the space.", "Our own script averages the atoms' charges, and gives any maximum of the density on a bond between two like atoms of a non-metal or metalloid to those atoms.", "Electrons between the atoms, as in an electride, count as an atom's unless the density has a maximum there.", "The values leave out spin–orbit coupling."], "structure": {"origin_choice": 2, "cell": {"a": 10.589}, "sites": [["Cu", "8a", 0.125, 0.125, 0.125], ["Sn", "16d", 0.5, 0.5, 0.5], ["S", "32e", 0.2503, 0.2503, 0.2503]], "relaxed_in": "r²SCAN", "starting_structure": "a calculated one from the Alexandria database"}, "values": {"mean_charges_e": {"Cu": 0.61, "Sn": 1.48, "S": -0.89}, "mean_basin_volumes_Å3": {"Cu": 14.3, "Sn": 16.2, "S": 25.4}}, "ground_state": {"method": "r²SCAN", "program": "our DFT code", "energy_above_hull_meV_per_atom": 46, "magnetic_order": "none"}, "run_times": {"this_property": ["Our DFT code, r²SCAN single point with Bader charges (14 atoms, 7×7×7 k-mesh): 18 s on 4 vCPUs (AMD EPYC)."]}}